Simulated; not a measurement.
{"series": "Al on Mo's site in different crystals", "what_changes": "the host, in order of its band gap", "about": "These values are gathered from the members' own records, and the series may have further members that aren't given here. A pair of members is compared in the methods that have both. The methods disagree on it if two put it in opposite orders, each by more than any stated margin, and it's otherwise too close to tell if one is within that margin. Signs are counted likewise. A percentage is null where the mean size is within the margin. Agreement between methods doesn't show that they're right.", "quantities": [{"quantity": "the acceptor level, at which it turns negative, in eV above the valence-band top", "methods_and_checks": ["Each member is one guest atom in a supercell at one k-point, corrected for the cell's size, and usually by a larger cell in r²SCAN, which in narrow gaps has four. With VASP its structures were searched for in PBEsol and relaxed in r²SCAN, with rVV10 where that is named. The hybrids HSE06 and DD-RSH-CAM, in our DFT code, start mainly from those and from each other's, and r²SCAN's levels are set against HSE06's band edges, so the three aren't independent. Spin–orbit coupling is left out. Where an element has several sites, members may be on different ones. A value that isn't settled is left out, and the members' own records have further doubts. On 104 measured levels r²SCAN was 14% of the gap off on average, which passed our mark. It missed on 3d metals on a site and in Ge. On 105 measured levels HSE06 was 13% of the gap off on average, which passed our mark. It missed on 3d metals on a site, on interstitials and in Ge. On 98 measured levels DD-RSH-CAM was 16% of the gap off on average, which passed our mark. It missed on 3d metals on a site, on interstitials, in Ge, on single acceptors, on interstitial hydrogen and on 3d metals. The tests of the method as it's run here weren't blind: the calculation, and our rules for which values count, were refined after results on those cases had been seen, though nothing was fitted to them. In earlier blind tests against measurement, all three passed our mark on hydrogen and missed it on single donors, and r²SCAN passed it on 3d metals and missed it on single acceptors. A level in the gap is never negative, so the tally of signs says nothing here."], "members": [{"member": "MoTe2 (P6_3/mmc)", "note": "It isn't settled in DD-RSH-CAM. It has no larger supercell.", "r²SCAN+rVV10": 0.5, "HSE06": 0.4}, {"member": "MoSe2 (P6_3/mmc)", "r²SCAN+rVV10": 0.48, "HSE06": 0.47, "DD-RSH-CAM": 0.47}, {"member": "MoS2 (P6_3/mmc)", "r²SCAN+rVV10": 0.39, "HSE06": 0.25, "DD-RSH-CAM": 0.27}, {"member": "MoS2 (R3m)", "r²SCAN+rVV10": 0.35, "HSE06": 0.21, "DD-RSH-CAM": 0.22}], "agreement": {"margin": 0.05, "all methods": {"on_each_member's_sign": {"agree": 4, "disagree": 0}, "on_each_pair's_order": {"agree": 4, "disagree": 0, "too_close_to_tell": 2}}, "HSE06 against r²SCAN+rVV10": {"on_each_member's_sign": {"agree": 4, "disagree": 0}, "on_each_pair's_order": {"agree": 4, "disagree": 0, "too_close_to_tell": 2}, "mean_difference": -0.0975, "mean_absolute_difference_as_percent_of_the_mean_size": 22.7, "mean_absolute_difference_in_changes_between_members_as_percent_of_their_mean_size": 79.6}, "DD-RSH-CAM against r²SCAN+rVV10": {"on_each_member's_sign": {"agree": 3, "disagree": 0}, "on_each_pair's_order": {"agree": 2, "disagree": 0, "too_close_to_tell": 1}, "mean_difference": -0.0867, "mean_absolute_difference_as_percent_of_the_mean_size": 21.3, "mean_absolute_difference_in_changes_between_members_as_percent_of_their_mean_size": 92.3}}}, {"quantity": "formation energy from the elements at 0 K, with the Fermi level in mid-gap, in eV", "methods_and_checks": ["The guest comes from its element at 0 K, and any atom that it replaces returns to its own, so no compound limits their chemical potentials. The Fermi level is in the middle of HSE06's gap, and each method has its own lowest charge there. The elements have r²SCAN's structures and magnetic orders in each method, but for weak moments and moves worth under 0.05 eV, and any change that r²SCAN found in a larger supercell is added in each. Unless it's noted otherwise, the r²SCAN and rev-vdW-DF2 values are VASP's, shifted by our DFT code's difference from it on single points in r²SCAN. The HSE06 value comes from the same code and supercells as its levels, with no dispersion forces. The rev-vdW-DF2 value comes from single points in VASP on r²SCAN's structures and spins, at each charge within 0.5 eV of the lowest in r²SCAN. HSE06's and rev-vdW-DF2's formation energies haven't been checked against measurements."], "members": [{"member": "MoTe2 (P6_3/mmc)", "note": "HSE06's value rests on elemental Mo, and a hybrid is poorly suited to a metal with partly filled d bands. It has no larger supercell.", "r²SCAN+rVV10": 2.11, "HSE06": 1.95, "rev-vdW-DF2": 2.01}, {"member": "MoSe2 (P6_3/mmc)", "note": "HSE06's value rests on elemental Mo, and a hybrid is poorly suited to a metal with partly filled d bands.", "r²SCAN+rVV10": 2.48, "HSE06": 2.47, "rev-vdW-DF2": 2.45}, {"member": "MoS2 (P6_3/mmc)", "note": "The charge in mid-gap is −1 in r²SCAN+rVV10, −2 in HSE06, −2 in rev-vdW-DF2. HSE06's value rests on elemental Mo, and a hybrid is poorly suited to a metal with partly filled d bands.", "r²SCAN+rVV10": 2.78, "HSE06": 2.79, "rev-vdW-DF2": 2.71}, {"member": "MoS2 (R3m)", "note": "The charge in mid-gap is −1 in r²SCAN+rVV10, −2 in HSE06, −2 in rev-vdW-DF2. HSE06's value rests on elemental Mo, and a hybrid is poorly suited to a metal with partly filled d bands.", "r²SCAN+rVV10": 2.75, "HSE06": 2.72, "rev-vdW-DF2": 2.69}], "agreement": {"margin": 0.1, "all methods": {"on_each_member's_sign": {"agree": 4, "disagree": 0}, "on_each_pair's_order": {"agree": 5, "disagree": 0, "too_close_to_tell": 1}}, "HSE06 against r²SCAN+rVV10": {"on_each_member's_sign": {"agree": 4, "disagree": 0}, "on_each_pair's_order": {"agree": 5, "disagree": 0, "too_close_to_tell": 1}, "mean_difference": -0.0475, "mean_absolute_difference_as_percent_of_the_mean_size": 2.1, "mean_absolute_difference_in_changes_between_members_as_percent_of_their_mean_size": 23.2}, "rev-vdW-DF2 against r²SCAN+rVV10": {"on_each_member's_sign": {"agree": 4, "disagree": 0}, "on_each_pair's_order": {"agree": 5, "disagree": 0, "too_close_to_tell": 1}, "mean_difference": -0.065, "mean_absolute_difference_as_percent_of_the_mean_size": 2.6, "mean_absolute_difference_in_changes_between_members_as_percent_of_their_mean_size": 9.6}}}]}